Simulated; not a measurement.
{"material": "amorphous Lu₀.₇Hf₀.₃O₁.₆₅ on 4H-SiC", "family": "amorphous insulators on GaN and silicon carbide", "design": {"channel": "4H-SiC", "host": "Lu", "guest": "Hf", "share": 0.3, "nitrogen": 0}, "what": "one periodic stack of amorphous Lu₀.₇Hf₀.₃O₁.₆₅ and 4H-SiC(0001), with two interfaces", "formula": "Hf10Lu24C120H24O68Si120", "method": "Quenched from the melt with the learned potential PET-MAD, and partly relaxed in r²SCAN with the channel's inner planes held. The barriers use this stack's line-up, HSE06 edges for the channel, and dielectric-dependent PBE0 edges for the vibrating glass. The channel is two mirrored halves, whose backs are capped with hydrogen and face each other across a gap.", "check_against_measurements": {"summary": "Barriers for holes were compared with 18 photoemission values from three groups, mostly of simple oxides on GaN. A change of insulator within one group's values was 0.63 eV off, against 1.03 eV for predicting no change, but among the metal oxides alone it was hardly better than predicting no change. Barriers for electrons failed the same check (1.6 eV off, no better than no change), and oxynitrides, the interface's own dipole and the other properties are unchecked.", "properties": {"barrier for holes": {"bar": "missed, with an error in a change of 0.63 eV, where 0.5 was allowed and predicting no change gives 1.03", "least_change_taken_as_resolved": "0.65 eV"}}, "failed": {"barrier for electrons": "an error in a change of 1.63 eV, against a bar of 0.50 and 1.60 for predicting no change"}}, "known_limit": "Against 12 measured cases on GaN and SiC, ten of this method's conduction edges were within about 0.8 eV, as often high as low. MgO's was about 3 eV too low, and that of an oxide of Al and Ti 1.5 eV too high. So a change in the barrier for electrons between insulators was no better than predicting none.", "caveats": ["By our own rule, a cell is partly crystallised if its cations' strongest Bragg peak is over half a perfect crystal's. Glassy ones have 0.15 to 0.4 of it, and some lie between.", "The hybrid's gaps of these glasses can miss those of real films by about 2 eV either way. Silica's is 9.9 eV against a measured 8.9 (Afanas'ev and Stesmans, 2000), and MgO's barriers on GaN are 2.3 eV for holes and 0.1 for electrons, against a measured 1.2 and 2.8 (Supardan and colleagues, 2019)."], "quench_ps": 13.8, "partly_crystallised": false, "strongest_bragg_peak_of_the_cations": 0.312, "barriers_ev": {"electrons": 0.041, "holes": 2.62}, "r2scan_gap_at_one_k_point_ev": 2.143, "largest_force_left_ev_angstrom": 0.058, "structure_from_learned_potential": {"lattice_angstrom": [[9.228, 5.328, 0.0], [-9.228, 5.328, 0.0], [0.0, 0.0, 43.946]], "sites_fractional": [["Si", 0.9976, 0.4995, 0.6238], ["Si", 0.1664, 0.8328, 0.624], ["Si", 0.9929, 0.0028, 0.6214], ["Si", 0.1562, 0.3306, 0.6238], ["Si", 0.3359, 0.67, 0.6239], ["Si", 0.3244, 0.1673, 0.6229], ["Si", 0.4927, 0.4966, 0.6245], ["Si", 0.6661, 0.8338, 0.6228], ["Si", 0.4975, 0.0018, 0.623], ["Si", 0.6606, 0.3335, 0.6233], ["Si", 0.8376, 0.6701, 0.6234], ["Si", 0.8256, 0.1691, 0.6228], ["C", 0.1662, 0.6667, 0.6098], ["C", 0.33, 0.0011, 0.6098], ["C", 0.1611, 0.168, 0.6083], ["C", 0.3284, 0.499, 0.6103], ["C", 0.4999, 0.8356, 0.6091], ["C", 0.4943, 0.3328, 0.6093], ["C", 0.6645, 0.6642, 0.6103], ["C", 0.8272, 0.0019, 0.6082], ["C", 0.6607, 0.1682, 0.6085], ["C", 0.8308, 0.4999, 0.6097], ["C", 0.0013, 0.8367, 0.6091], ["C", 0.9944, 0.3335, 0.6088], ["Si", 0.1666, 0.6666, 0.5666], ["Si", 0.3326, 0.0001, 0.5664], ["Si", 0.1659, 0.1672, 0.5659], ["Si", 0.3324, 0.4997, 0.5668], ["Si", 0.5, 0.8338, 0.5662], ["Si", 0.4991, 0.3334, 0.5663], ["Si", 0.6661, 0.6658, 0.5667], ["Si", 0.832, 0.0004, 0.5658], ["Si", 0.6656, 0.1669, 0.5659], ["Si", 0.8329, 0.4998, 0.5665], ["Si", 0.0005, 0.8338, 0.5662], ["Si", 0.9992, 0.3335, 0.5662], ["C", 0.1667, 0.5, 0.5521], ["C", 0.3333, 0.8333, 0.5521], ["C", 0.1667, 1.0, 0.5521], ["C", 0.3333, 0.3333, 0.5521], ["C", 0.5, 0.6667, 0.5521], ["C", 0.5, 0.1667, 0.5521], ["C", 0.6667, 0.5, 0.5521], ["C", 0.8333, 0.8333, 0.5521], ["C", 0.6667, 1.0, 0.5521], ["C", 0.8333, 0.3333, 0.5521], ["C", 0.0, 0.6667, 0.5521], ["C", 0.0, 0.1667, 0.5521], ["Si", 0.1667, 0.5, 0.509], ["Si", 0.3333, 0.8333, 0.509], ["Si", 0.1667, 1.0, 0.509], ["Si", 0.3333, 0.3333, 0.509], ["Si", 0.5, 0.6667, 0.509], ["Si", 0.5, 0.1667, 0.509], ["Si", 0.6667, 0.5, 0.509], ["Si", 0.8333, 0.8333, 0.509], ["Si", 0.6667, 1.0, 0.509], ["Si", 0.8333, 0.3333, 0.509], ["Si", 0.0, 0.6667, 0.509], ["Si", 0.0, 0.1667, 0.509], ["C", 0.1667, 0.6667, 0.4947], ["C", 0.3333, 0.0, 0.4947], ["C", 0.1667, 0.1667, 0.4947], ["C", 0.3333, 0.5, 0.4947], ["C", 0.5, 0.8333, 0.4947], ["C", 0.5, 0.3333, 0.4947], ["C", 0.6667, 0.6667, 0.4947], ["C", 0.8333, 0.0, 0.4947], ["C", 0.6667, 0.1667, 0.4947], ["C", 0.8333, 0.5, 0.4947], ["C", 0.0, 0.8333, 0.4947], ["C", 0.0, 0.3333, 0.4947], ["Si", 0.1667, 0.6667, 0.4517], ["Si", 0.3333, 0.0, 0.4517], ["Si", 0.1667, 0.1667, 0.4517], ["Si", 0.3333, 0.5, 0.4517], ["Si", 0.5, 0.8333, 0.4517], ["Si", 0.5, 0.3333, 0.4517], ["Si", 0.6667, 0.6667, 0.4517], ["Si", 0.8333, 0.0, 0.4517], ["Si", 0.6667, 0.1667, 0.4517], ["Si", 0.8333, 0.5, 0.4517], ["Si", 0.0, 0.8333, 0.4517], ["Si", 0.0, 0.3333, 0.4517], ["C", 1.0, 0.5, 0.4375], ["C", 0.1667, 0.8333, 0.4375], ["C", 0.0, 0.0, 0.4375], ["C", 0.1667, 0.3333, 0.4375], ["C", 0.3333, 0.6667, 0.4375], ["C", 0.3333, 0.1667, 0.4375], ["C", 0.5, 0.5, 0.4375], ["C", 0.6667, 0.8333, 0.4375], ["C", 0.5, 1.0, 0.4375], ["C", 0.6667, 0.3333, 0.4375], ["C", 0.8333, 0.6667, 0.4375], ["C", 0.8333, 0.1667, 0.4375], ["Si", 1.0, 0.5, 0.3944], ["Si", 0.1667, 0.8333, 0.3944], ["Si", 0.0, 0.0, 0.3944], ["Si", 0.1667, 0.3333, 0.3944], ["Si", 0.3333, 0.6667, 0.3944], ["Si", 0.3333, 0.1667, 0.3944], ["Si", 0.5, 0.5, 0.3944], ["Si", 0.6667, 0.8333, 0.3944], ["Si", 0.5, 1.0, 0.3944], ["Si", 0.6667, 0.3333, 0.3944], ["Si", 0.8333, 0.6667, 0.3944], ["Si", 0.8333, 0.1667, 0.3944], ["C", 0.1667, 0.6667, 0.3801], ["C", 0.3333, 0.0, 0.3801], ["C", 0.1667, 0.1667, 0.3801], ["C", 0.3333, 0.5, 0.3801], ["C", 0.5, 0.8333, 0.3801], ["C", 0.5, 0.3333, 0.3801], ["C", 0.6667, 0.6667, 0.3801], ["C", 0.8333, 0.0, 0.3801], ["C", 0.6667, 0.1667, 0.3801], ["C", 0.8333, 0.5, 0.3801], ["C", 0.0, 0.8333, 0.3801], ["C", 0.0, 0.3333, 0.3801], ["H", 0.1667, 0.6667, 0.3557], ["H", 0.3333, 0.0, 0.3557], ["H", 0.1667, 0.1667, 0.3557], ["H", 0.3333, 0.5, 0.3557], ["H", 0.5, 0.8333, 0.3557], ["H", 0.5, 0.3333, 0.3557], ["H", 0.6667, 0.6667, 0.3557], ["H", 0.8333, 0.0, 0.3557], ["H", 0.6667, 0.1667, 0.3557], ["H", 0.8333, 0.5, 0.3557], ["H", 0.0, 0.8333, 0.3557], ["H", 0.0, 0.3333, 0.3557], ["Si", 0.0028, 0.5082, 0.9977], ["Si", 0.1719, 0.842, 0.0003], ["Si", 0.0031, 0.0078, 0.0003], ["Si", 0.1732, 0.3404, 0.0007], ["Si", 0.3316, 0.6707, 0.9996], ["Si", 0.338, 0.1715, 0.9987], ["Si", 0.5044, 0.5088, 0.9994], ["Si", 0.6702, 0.8384, 0.9996], ["Si", 0.5056, 0.0086, 0.9992], ["Si", 0.6669, 0.3415, 0.9989], ["Si", 0.8374, 0.6725, 0.9993], ["Si", 0.8346, 0.1723, 0.0009], ["C", 0.1671, 0.6717, 0.0144], ["C", 0.3391, 0.0069, 0.0141], ["C", 0.1701, 0.1714, 0.014], ["C", 0.3364, 0.5064, 0.0143], ["C", 0.5027, 0.8384, 0.0133], ["C", 0.5013, 0.3396, 0.0141], ["C", 0.6712, 0.6731, 0.014], ["C", 0.8351, 0.0051, 0.0144], ["C", 0.6695, 0.1742, 0.0142], ["C", 0.8357, 0.5055, 0.0134], ["C", 0.0025, 0.8401, 0.014], ["C", 0.0037, 0.3396, 0.0133], ["Si", 0.1664, 0.6672, 0.057], ["Si", 0.3347, 0.0013, 0.057], ["Si", 0.1675, 0.1673, 0.0571], ["Si", 0.3338, 0.501, 0.0572], ["Si", 0.5003, 0.8341, 0.0567], ["Si", 0.5002, 0.3343, 0.0568], ["Si", 0.6674, 0.6675, 0.057], ["Si", 0.8334, 0.0005, 0.0574], ["Si", 0.6668, 0.168, 0.0571], ["Si", 0.8338, 0.501, 0.0566], ["Si", 0.0002, 0.8343, 0.0571], ["Si", 0.0007, 0.3349, 0.0569], ["C", 0.1667, 0.5, 0.0715], ["C", 0.3333, 0.8333, 0.0715], ["C", 0.1667, 1.0, 0.0715], ["C", 0.3333, 0.3333, 0.0715], ["C", 0.5, 0.6667, 0.0715], ["C", 0.5, 0.1667, 0.0715], ["C", 0.6667, 0.5, 0.0715], ["C", 0.8333, 0.8333, 0.0715], ["C", 0.6667, 1.0, 0.0715], ["C", 0.8333, 0.3333, 0.0715], ["C", 0.0, 0.6667, 0.0715], ["C", 0.0, 0.1667, 0.0715], ["Si", 0.1667, 0.5, 0.1146], ["Si", 0.3333, 0.8333, 0.1146], ["Si", 0.1667, 1.0, 0.1146], ["Si", 0.3333, 0.3333, 0.1146], ["Si", 0.5, 0.6667, 0.1146], ["Si", 0.5, 0.1667, 0.1146], ["Si", 0.6667, 0.5, 0.1146], ["Si", 0.8333, 0.8333, 0.1146], ["Si", 0.6667, 1.0, 0.1146], ["Si", 0.8333, 0.3333, 0.1146], ["Si", 0.0, 0.6667, 0.1146], ["Si", 0.0, 0.1667, 0.1146], ["C", 0.1667, 0.6667, 0.1289], ["C", 0.3333, 0.0, 0.1289], ["C", 0.1667, 0.1667, 0.1289], ["C", 0.3333, 0.5, 0.1289], ["C", 0.5, 0.8333, 0.1289], ["C", 0.5, 0.3333, 0.1289], ["C", 0.6667, 0.6667, 0.1289], ["C", 0.8333, 0.0, 0.1289], ["C", 0.6667, 0.1667, 0.1289], ["C", 0.8333, 0.5, 0.1289], ["C", 0.0, 0.8333, 0.1289], ["C", 0.0, 0.3333, 0.1289], ["Si", 0.1667, 0.6667, 0.1719], ["Si", 0.3333, 0.0, 0.1719], ["Si", 0.1667, 0.1667, 0.1719], ["Si", 0.3333, 0.5, 0.1719], ["Si", 0.5, 0.8333, 0.1719], ["Si", 0.5, 0.3333, 0.1719], ["Si", 0.6667, 0.6667, 0.1719], ["Si", 0.8333, 0.0, 0.1719], ["Si", 0.6667, 0.1667, 0.1719], ["Si", 0.8333, 0.5, 0.1719], ["Si", 0.0, 0.8333, 0.1719], ["Si", 0.0, 0.3333, 0.1719], ["C", 1.0, 0.5, 0.1861], ["C", 0.1667, 0.8333, 0.1861], ["C", 0.0, 0.0, 0.1861], ["C", 0.1667, 0.3333, 0.1861], ["C", 0.3333, 0.6667, 0.1861], ["C", 0.3333, 0.1667, 0.1861], ["C", 0.5, 0.5, 0.1861], ["C", 0.6667, 0.8333, 0.1861], ["C", 0.5, 1.0, 0.1861], ["C", 0.6667, 0.3333, 0.1861], ["C", 0.8333, 0.6667, 0.1861], ["C", 0.8333, 0.1667, 0.1861], ["Si", 1.0, 0.5, 0.2292], ["Si", 0.1667, 0.8333, 0.2292], ["Si", 0.0, 0.0, 0.2292], ["Si", 0.1667, 0.3333, 0.2292], ["Si", 0.3333, 0.6667, 0.2292], ["Si", 0.3333, 0.1667, 0.2292], ["Si", 0.5, 0.5, 0.2292], ["Si", 0.6667, 0.8333, 0.2292], ["Si", 0.5, 1.0, 0.2292], ["Si", 0.6667, 0.3333, 0.2292], ["Si", 0.8333, 0.6667, 0.2292], ["Si", 0.8333, 0.1667, 0.2292], ["C", 0.1667, 0.6667, 0.2435], ["C", 0.3333, 0.0, 0.2435], ["C", 0.1667, 0.1667, 0.2435], ["C", 0.3333, 0.5, 0.2435], ["C", 0.5, 0.8333, 0.2435], ["C", 0.5, 0.3333, 0.2435], ["C", 0.6667, 0.6667, 0.2435], ["C", 0.8333, 0.0, 0.2435], ["C", 0.6667, 0.1667, 0.2435], ["C", 0.8333, 0.5, 0.2435], ["C", 0.0, 0.8333, 0.2435], ["C", 0.0, 0.3333, 0.2435], ["H", 0.1667, 0.6667, 0.2679], ["H", 0.3333, 0.0, 0.2679], ["H", 0.1667, 0.1667, 0.2679], ["H", 0.3333, 0.5, 0.2679], ["H", 0.5, 0.8333, 0.2679], ["H", 0.5, 0.3333, 0.2679], ["H", 0.6667, 0.6667, 0.2679], ["H", 0.8333, 0.0, 0.2679], ["H", 0.6667, 0.1667, 0.2679], ["H", 0.8333, 0.5, 0.2679], ["H", 0.0, 0.8333, 0.2679], ["H", 0.0, 0.3333, 0.2679], ["Hf", 0.5321, 0.5529, 0.8039], ["O", 0.8589, 0.6852, 0.6604], ["O", 0.3617, 0.5387, 0.8251], ["Lu", 0.9254, 0.6929, 0.7469], ["O", 0.4644, 0.4366, 0.8902], ["O", 0.9577, 0.5542, 0.8439], ["Lu", 0.3966, 0.9126, 0.8708], ["Lu", 0.0584, 0.418, 0.7556], ["O", 0.7441, 0.3935, 0.8897], ["Lu", 0.8262, 0.3994, 0.6962], ["O", 0.9253, 0.3022, 0.9109], ["O", 0.4446, 0.4761, 0.7588], ["O", 0.5052, 0.5185, 0.9626], ["O", 0.1743, 0.2418, 0.9039], ["O", 0.7297, 0.9972, 0.7224], ["O", 0.8543, 0.8142, 0.7159], ["O", 0.5621, 0.7416, 0.7797], ["O", 0.2946, 0.0401, 0.8627], ["O", 0.3101, 0.8082, 0.823], ["O", 0.3574, 0.7873, 0.723], ["Lu", 0.3708, 0.3469, 0.9358], ["O", 0.2472, 0.624, 0.7755], ["O", 0.6493, 0.3273, 0.6608], ["O", 0.3256, 0.6739, 0.9627], ["O", 0.2548, 0.0454, 0.7851], ["Hf", 0.5792, 0.3808, 0.7507], ["Lu", 0.6786, 0.6484, 0.6872], ["Lu", 0.4891, 0.8334, 0.9368], ["O", 0.0116, 0.3848, 0.8035], ["Lu", 0.3418, 0.1684, 0.8232], ["O", 0.0059, 0.5702, 0.7234], ["Lu", 0.9683, 0.1576, 0.8141], ["O", 0.524, 0.0176, 0.9616], ["O", 0.8139, 0.1772, 0.6595], ["Hf", 0.1483, 0.5877, 0.8215], ["O", 0.5667, 0.8711, 0.8514], ["Hf", 0.7482, 0.9716, 0.8751], ["O", 0.9046, 0.2804, 0.723], ["Hf", 0.9051, 0.3736, 0.8703], ["O", 0.7262, 0.6173, 0.7739], ["O", 0.1414, 0.8887, 0.7323], ["Hf", 0.1397, 0.0823, 0.7539], ["O", 0.3538, 0.6865, 0.6611], ["Hf", 0.8476, 0.8386, 0.9348], ["O", 0.1694, 0.8273, 0.6619], ["Lu", 0.6834, 0.5624, 0.8835], ["Lu", 0.2628, 0.8526, 0.7691], ["O", 0.8461, 0.6873, 0.9617], ["O", 0.8375, 0.1738, 0.9629], ["O", 0.9487, 0.9247, 0.7687], ["O", 0.9773, 0.0074, 0.6581], ["Hf", 0.75, 0.8618, 0.7527], ["Lu", 0.7001, 0.218, 0.9323], ["O", 0.6052, 0.0192, 0.9013], ["Lu", 0.5398, 0.8913, 0.806], ["O", 0.1817, 0.2137, 0.8381], ["O", 0.1761, 0.8545, 0.9638], ["Hf", 0.3921, 0.6257, 0.7456], ["Lu", 0.7094, 0.1549, 0.7555], ["O", 0.662, 0.3417, 0.962], ["O", 0.9991, 0.5007, 0.6611], ["O", 0.0296, 0.6675, 0.7876], ["O", 0.9081, 0.9799, 0.8482], ["O", 0.573, 0.7174, 0.7196], ["O", 0.2986, 0.7759, 0.9058], ["O", 0.9922, 0.0184, 0.9622], ["Lu", 0.0482, 0.9039, 0.688], ["O", 0.1299, 0.4808, 0.8628], ["O", 0.1815, 0.3374, 0.9625], ["O", 0.4825, 0.4872, 0.6624], ["O", 0.2326, 0.4835, 0.718], ["O", 0.3392, 0.1753, 0.9618], ["O", 0.6815, 0.5877, 0.8364], ["O", 0.3132, 0.1713, 0.6603], ["O", 0.1095, 0.1206, 0.7097], ["Lu", 0.0997, 0.7033, 0.9321], ["O", 0.6276, 0.2338, 0.7214], ["Lu", 0.0869, 0.0268, 0.879], ["O", 0.8265, 0.1796, 0.8506], ["O", 0.4961, 0.0047, 0.6608], ["Lu", 0.2919, 0.3371, 0.6932], ["O", 0.1359, 0.3152, 0.6608], ["O", 0.9916, 0.8183, 0.9065], ["O", 0.5159, 0.3528, 0.8002], ["Hf", 0.0117, 0.2068, 0.9356], ["Lu", 0.5399, 0.8695, 0.6912], ["O", 0.0935, 0.2302, 0.7688], ["Lu", 0.4732, 0.1621, 0.6878], ["O", 0.3936, 0.2498, 0.7244], ["Lu", 0.9249, 0.1336, 0.6925], ["O", 0.494, 0.0026, 0.7723], ["O", 0.6682, 0.8275, 0.6602], ["O", 0.6969, 0.7699, 0.8996], ["O", 0.7644, 0.022, 0.7854], ["O", 0.6786, 0.8418, 0.9615], ["Lu", 0.1792, 0.6524, 0.6909], ["O", 0.7161, 0.5123, 0.7178], ["Lu", 0.8146, 0.5251, 0.8081], ["Lu", 0.2769, 0.4047, 0.8658], ["O", 0.0065, 0.5186, 0.9608], ["O", 0.9077, 0.0292, 0.9086], ["O", 0.7479, 0.3643, 0.7723]]}, "structure_after_r2scan": {"lattice_angstrom": [[9.228, 5.328, 0.0], [-9.228, 5.328, 0.0], [0.0, 0.0, 43.946]], "sites_fractional": [["Si", 0.9974, 0.4965, 0.6242], ["Si", 0.1672, 0.8295, 0.6231], ["Si", 0.9946, 0.9993, 0.6209], ["Si", 0.1566, 0.3265, 0.6239], ["Si", 0.3325, 0.6635, 0.6244], ["Si", 0.3248, 0.1624, 0.6224], ["Si", 0.4908, 0.4908, 0.6245], ["Si", 0.6677, 0.8291, 0.6236], ["Si", 0.4983, 0.9949, 0.6234], ["Si", 0.6609, 0.3296, 0.6236], ["Si", 0.8383, 0.6668, 0.6229], ["Si", 0.8279, 0.1675, 0.6236], ["C", 0.1654, 0.6628, 0.6097], ["C", 0.3322, 0.9976, 0.6096], ["C", 0.1622, 0.1647, 0.6081], ["C", 0.3279, 0.4953, 0.6103], ["C", 0.4996, 0.8295, 0.6098], ["C", 0.4948, 0.3289, 0.6093], ["C", 0.6642, 0.66, 0.6105], ["C", 0.8278, 0.9993, 0.6088], ["C", 0.6615, 0.164, 0.6092], ["C", 0.8306, 0.4963, 0.6098], ["C", 0.0016, 0.8336, 0.6086], ["C", 0.995, 0.3311, 0.6091], ["Si", 0.1664, 0.6656, 0.5665], ["Si", 0.3333, 0.9996, 0.5663], ["Si", 0.1661, 0.1667, 0.5658], ["Si", 0.3322, 0.4991, 0.5668], ["Si", 0.5001, 0.8327, 0.5665], ["Si", 0.4992, 0.3327, 0.5663], ["Si", 0.6658, 0.6649, 0.5667], ["Si", 0.8319, 0.0002, 0.566], ["Si", 0.6657, 0.1661, 0.5663], ["Si", 0.8327, 0.499, 0.5665], ["Si", 0.0007, 0.8334, 0.5659], ["Si", 0.9992, 0.333, 0.5663], ["C", 0.1667, 0.5, 0.5521], ["C", 0.3333, 0.8333, 0.5521], ["C", 0.1667, 1.0, 0.5521], ["C", 0.3333, 0.3333, 0.5521], ["C", 0.5, 0.6667, 0.5521], ["C", 0.5, 0.1667, 0.5521], ["C", 0.6667, 0.5, 0.5521], ["C", 0.8333, 0.8333, 0.5521], ["C", 0.6667, 1.0, 0.5521], ["C", 0.8333, 0.3333, 0.5521], ["C", 0.0, 0.6667, 0.5521], ["C", 0.0, 0.1667, 0.5521], ["Si", 0.1667, 0.5, 0.509], ["Si", 0.3333, 0.8333, 0.509], ["Si", 0.1667, 1.0, 0.509], ["Si", 0.3333, 0.3333, 0.509], ["Si", 0.5, 0.6667, 0.509], ["Si", 0.5, 0.1667, 0.509], ["Si", 0.6667, 0.5, 0.509], ["Si", 0.8333, 0.8333, 0.509], ["Si", 0.6667, 1.0, 0.509], ["Si", 0.8333, 0.3333, 0.509], ["Si", 0.0, 0.6667, 0.509], ["Si", 0.0, 0.1667, 0.509], ["C", 0.1667, 0.6667, 0.4947], ["C", 0.3333, 0.0, 0.4947], ["C", 0.1667, 0.1667, 0.4947], ["C", 0.3333, 0.5, 0.4947], ["C", 0.5, 0.8333, 0.4947], ["C", 0.5, 0.3333, 0.4947], ["C", 0.6667, 0.6667, 0.4947], ["C", 0.8333, 0.0, 0.4947], ["C", 0.6667, 0.1667, 0.4947], ["C", 0.8333, 0.5, 0.4947], ["C", 0.0, 0.8333, 0.4947], ["C", 0.0, 0.3333, 0.4947], ["Si", 0.1667, 0.6667, 0.4517], ["Si", 0.3333, 0.0, 0.4517], ["Si", 0.1667, 0.1667, 0.4517], ["Si", 0.3333, 0.5, 0.4517], ["Si", 0.5, 0.8333, 0.4517], ["Si", 0.5, 0.3333, 0.4517], ["Si", 0.6667, 0.6667, 0.4517], ["Si", 0.8333, 0.0, 0.4517], ["Si", 0.6667, 0.1667, 0.4517], ["Si", 0.8333, 0.5, 0.4517], ["Si", 0.0, 0.8333, 0.4517], ["Si", 0.0, 0.3333, 0.4517], ["C", 1.0, 0.5, 0.4375], ["C", 0.1667, 0.8333, 0.4375], ["C", 0.0, 0.0, 0.4375], ["C", 0.1667, 0.3333, 0.4375], ["C", 0.3333, 0.6667, 0.4375], ["C", 0.3333, 0.1667, 0.4375], ["C", 0.5, 0.5, 0.4375], ["C", 0.6667, 0.8333, 0.4375], ["C", 0.5, 1.0, 0.4375], ["C", 0.6667, 0.3333, 0.4375], ["C", 0.8333, 0.6667, 0.4375], ["C", 0.8333, 0.1667, 0.4375], ["Si", 1.0, 0.5, 0.3944], ["Si", 0.1667, 0.8333, 0.3944], ["Si", 0.0, 0.0, 0.3944], ["Si", 0.1667, 0.3333, 0.3944], ["Si", 0.3333, 0.6667, 0.3944], ["Si", 0.3333, 0.1667, 0.3944], ["Si", 0.5, 0.5, 0.3944], ["Si", 0.6667, 0.8333, 0.3944], ["Si", 0.5, 1.0, 0.3944], ["Si", 0.6667, 0.3333, 0.3944], ["Si", 0.8333, 0.6667, 0.3944], ["Si", 0.8333, 0.1667, 0.3944], ["C", 0.1667, 0.6667, 0.3801], ["C", 0.3333, 0.0, 0.3801], ["C", 0.1667, 0.1667, 0.3801], ["C", 0.3333, 0.5, 0.3801], ["C", 0.5, 0.8333, 0.3801], ["C", 0.5, 0.3333, 0.3801], ["C", 0.6667, 0.6667, 0.3801], ["C", 0.8333, 0.0, 0.3801], ["C", 0.6667, 0.1667, 0.3801], ["C", 0.8333, 0.5, 0.3801], ["C", 0.0, 0.8333, 0.3801], ["C", 0.0, 0.3333, 0.3801], ["H", 0.1667, 0.6667, 0.3557], ["H", 0.3333, 0.0, 0.3557], ["H", 0.1667, 0.1667, 0.3557], ["H", 0.3333, 0.5, 0.3557], ["H", 0.5, 0.8333, 0.3557], ["H", 0.5, 0.3333, 0.3557], ["H", 0.6667, 0.6667, 0.3557], ["H", 0.8333, 0.0, 0.3557], ["H", 0.6667, 0.1667, 0.3557], ["H", 0.8333, 0.5, 0.3557], ["H", 0.0, 0.8333, 0.3557], ["H", 0.0, 0.3333, 0.3557], ["Si", 0.002, 0.5036, 0.9988], ["Si", 0.1709, 0.8389, 0.0008], ["Si", 0.0033, 0.0032, 0.0012], ["Si", 0.174, 0.3373, 0.0011], ["Si", 0.3298, 0.6683, 1.0], ["Si", 0.3376, 0.1673, 0.9996], ["Si", 0.5039, 0.5064, 0.9999], ["Si", 0.6728, 0.8348, 0.0002], ["Si", 0.5064, 0.0051, 0.9992], ["Si", 0.6667, 0.3374, 0.9991], ["Si", 0.8366, 0.6675, 0.0004], ["Si", 0.8369, 0.1691, 0.0014], ["C", 0.1664, 0.6692, 0.0148], ["C", 0.3396, 0.0032, 0.0143], ["C", 0.1703, 0.1683, 0.0144], ["C", 0.3361, 0.5047, 0.0144], ["C", 0.5035, 0.835, 0.013], ["C", 0.5014, 0.337, 0.0141], ["C", 0.671, 0.6694, 0.0146], ["C", 0.8359, 0.0021, 0.0148], ["C", 0.6705, 0.1711, 0.014], ["C", 0.8348, 0.501, 0.0139], ["C", 0.0022, 0.8364, 0.0145], ["C", 0.0047, 0.3367, 0.0137], ["Si", 0.1662, 0.6668, 0.0572], ["Si", 0.3349, 0.0007, 0.0571], ["Si", 0.1674, 0.1667, 0.0573], ["Si", 0.3336, 0.5007, 0.0573], ["Si", 0.5004, 0.8335, 0.0567], ["Si", 0.5003, 0.3339, 0.0569], ["Si", 0.6672, 0.6668, 0.0573], ["Si", 0.8334, 0.9999, 0.0576], ["Si", 0.667, 0.1675, 0.0571], ["Si", 0.8334, 0.5, 0.0569], ["Si", 0.0002, 0.8337, 0.0574], ["Si", 0.001, 0.3344, 0.057], ["C", 0.1667, 0.5, 0.0715], ["C", 0.3333, 0.8333, 0.0715], ["C", 0.1667, 1.0, 0.0715], ["C", 0.3333, 0.3333, 0.0715], ["C", 0.5, 0.6667, 0.0715], ["C", 0.5, 0.1667, 0.0715], ["C", 0.6667, 0.5, 0.0715], ["C", 0.8333, 0.8333, 0.0715], ["C", 0.6667, 1.0, 0.0715], ["C", 0.8333, 0.3333, 0.0715], ["C", 0.0, 0.6667, 0.0715], ["C", 0.0, 0.1667, 0.0715], ["Si", 0.1667, 0.5, 0.1146], ["Si", 0.3333, 0.8333, 0.1146], ["Si", 0.1667, 1.0, 0.1146], ["Si", 0.3333, 0.3333, 0.1146], ["Si", 0.5, 0.6667, 0.1146], ["Si", 0.5, 0.1667, 0.1146], ["Si", 0.6667, 0.5, 0.1146], ["Si", 0.8333, 0.8333, 0.1146], ["Si", 0.6667, 1.0, 0.1146], ["Si", 0.8333, 0.3333, 0.1146], ["Si", 0.0, 0.6667, 0.1146], ["Si", 0.0, 0.1667, 0.1146], ["C", 0.1667, 0.6667, 0.1289], ["C", 0.3333, 0.0, 0.1289], ["C", 0.1667, 0.1667, 0.1289], ["C", 0.3333, 0.5, 0.1289], ["C", 0.5, 0.8333, 0.1289], ["C", 0.5, 0.3333, 0.1289], ["C", 0.6667, 0.6667, 0.1289], ["C", 0.8333, 0.0, 0.1289], ["C", 0.6667, 0.1667, 0.1289], ["C", 0.8333, 0.5, 0.1289], ["C", 0.0, 0.8333, 0.1289], ["C", 0.0, 0.3333, 0.1289], ["Si", 0.1667, 0.6667, 0.1719], ["Si", 0.3333, 0.0, 0.1719], ["Si", 0.1667, 0.1667, 0.1719], ["Si", 0.3333, 0.5, 0.1719], ["Si", 0.5, 0.8333, 0.1719], ["Si", 0.5, 0.3333, 0.1719], ["Si", 0.6667, 0.6667, 0.1719], ["Si", 0.8333, 0.0, 0.1719], ["Si", 0.6667, 0.1667, 0.1719], ["Si", 0.8333, 0.5, 0.1719], ["Si", 0.0, 0.8333, 0.1719], ["Si", 0.0, 0.3333, 0.1719], ["C", 1.0, 0.5, 0.1861], ["C", 0.1667, 0.8333, 0.1861], ["C", 0.0, 0.0, 0.1861], ["C", 0.1667, 0.3333, 0.1861], ["C", 0.3333, 0.6667, 0.1861], ["C", 0.3333, 0.1667, 0.1861], ["C", 0.5, 0.5, 0.1861], ["C", 0.6667, 0.8333, 0.1861], ["C", 0.5, 1.0, 0.1861], ["C", 0.6667, 0.3333, 0.1861], ["C", 0.8333, 0.6667, 0.1861], ["C", 0.8333, 0.1667, 0.1861], ["Si", 1.0, 0.5, 0.2292], ["Si", 0.1667, 0.8333, 0.2292], ["Si", 0.0, 0.0, 0.2292], ["Si", 0.1667, 0.3333, 0.2292], ["Si", 0.3333, 0.6667, 0.2292], ["Si", 0.3333, 0.1667, 0.2292], ["Si", 0.5, 0.5, 0.2292], ["Si", 0.6667, 0.8333, 0.2292], ["Si", 0.5, 1.0, 0.2292], ["Si", 0.6667, 0.3333, 0.2292], ["Si", 0.8333, 0.6667, 0.2292], ["Si", 0.8333, 0.1667, 0.2292], ["C", 0.1667, 0.6667, 0.2435], ["C", 0.3333, 0.0, 0.2435], ["C", 0.1667, 0.1667, 0.2435], ["C", 0.3333, 0.5, 0.2435], ["C", 0.5, 0.8333, 0.2435], ["C", 0.5, 0.3333, 0.2435], ["C", 0.6667, 0.6667, 0.2435], ["C", 0.8333, 0.0, 0.2435], ["C", 0.6667, 0.1667, 0.2435], ["C", 0.8333, 0.5, 0.2435], ["C", 0.0, 0.8333, 0.2435], ["C", 0.0, 0.3333, 0.2435], ["H", 0.1667, 0.6667, 0.2679], ["H", 0.3333, 0.0, 0.2679], ["H", 0.1667, 0.1667, 0.2679], ["H", 0.3333, 0.5, 0.2679], ["H", 0.5, 0.8333, 0.2679], ["H", 0.5, 0.3333, 0.2679], ["H", 0.6667, 0.6667, 0.2679], ["H", 0.8333, 0.0, 0.2679], ["H", 0.6667, 0.1667, 0.2679], ["H", 0.8333, 0.5, 0.2679], ["H", 0.0, 0.8333, 0.2679], ["H", 0.0, 0.3333, 0.2679], ["Hf", 0.5522, 0.5203, 0.8039], ["O", 0.8622, 0.6822, 0.66], ["O", 0.4078, 0.545, 0.828], ["Lu", 0.9244, 0.6596, 0.7457], ["O", 0.4796, 0.426, 0.8913], ["O", 0.9572, 0.531, 0.8458], ["Lu", 0.4114, 0.9058, 0.8723], ["Lu", 0.0588, 0.3849, 0.755], ["O", 0.7469, 0.3681, 0.8913], ["Lu", 0.8295, 0.3593, 0.6956], ["O", 0.9418, 0.3002, 0.9132], ["O", 0.4535, 0.4422, 0.7601], ["O", 0.5027, 0.517, 0.9631], ["O", 0.1851, 0.2303, 0.9045], ["O", 0.715, 0.9588, 0.7224], ["O", 0.8483, 0.7822, 0.7157], ["O", 0.5865, 0.7091, 0.7793], ["O", 0.3035, 0.0261, 0.864], ["O", 0.2928, 0.7701, 0.8308], ["O", 0.3527, 0.7505, 0.7246], ["Lu", 0.3802, 0.3397, 0.9367], ["O", 0.2708, 0.6074, 0.7797], ["O", 0.6507, 0.322, 0.6614], ["O", 0.319, 0.6752, 0.9629], ["O", 0.2612, 0.009, 0.7815], ["Hf", 0.5794, 0.3424, 0.7505], ["Lu", 0.6764, 0.6142, 0.6873], ["Lu", 0.5006, 0.8258, 0.9382], ["O", 0.0029, 0.3598, 0.8028], ["Lu", 0.3358, 0.1287, 0.8214], ["O", 0.0036, 0.5266, 0.7247], ["Lu", 0.9749, 0.1383, 0.8153], ["O", 0.5285, 0.0118, 0.9616], ["O", 0.8203, 0.1785, 0.661], ["Hf", 0.1372, 0.563, 0.8227], ["O", 0.58, 0.8749, 0.8496], ["Hf", 0.7562, 0.9515, 0.8753], ["O", 0.9004, 0.2388, 0.7249], ["Hf", 0.9125, 0.3516, 0.8724], ["O", 0.7334, 0.5653, 0.7744], ["O", 0.1402, 0.8312, 0.7253], ["Hf", 0.1526, 0.0684, 0.7528], ["O", 0.3405, 0.6726, 0.662], ["Hf", 0.8553, 0.8276, 0.9355], ["O", 0.172, 0.8241, 0.6608], ["Lu", 0.6994, 0.5454, 0.8838], ["Lu", 0.2629, 0.8146, 0.7651], ["O", 0.8416, 0.677, 0.963], ["O", 0.8454, 0.1684, 0.9635], ["O", 0.9654, 0.8917, 0.7657], ["O", 0.9815, 0.9993, 0.6575], ["Hf", 0.7631, 0.8439, 0.7534], ["Lu", 0.7072, 0.2103, 0.9333], ["O", 0.6201, 0.0053, 0.9026], ["Lu", 0.4818, 0.785, 0.81], ["O", 0.1938, 0.1957, 0.8378], ["O", 0.1724, 0.8487, 0.9642], ["Hf", 0.4, 0.5904, 0.7465], ["Lu", 0.6904, 0.1018, 0.7575], ["O", 0.66, 0.3328, 0.962], ["O", 0.998, 0.4978, 0.6617], ["O", 0.0331, 0.6329, 0.7866], ["O", 0.9195, 0.961, 0.849], ["O", 0.5638, 0.679, 0.7176], ["O", 0.3158, 0.7639, 0.9062], ["O", 0.9943, 0.0089, 0.9629], ["Lu", 0.0377, 0.8808, 0.6866], ["O", 0.1354, 0.451, 0.8611], ["O", 0.186, 0.3314, 0.9629], ["O", 0.4769, 0.4743, 0.6624], ["O", 0.2362, 0.4424, 0.7225], ["O", 0.3385, 0.1668, 0.9627], ["O", 0.6977, 0.5505, 0.8362], ["O", 0.3129, 0.1603, 0.66], ["O", 0.0958, 0.0929, 0.7101], ["Lu", 0.1223, 0.6923, 0.9342], ["O", 0.6181, 0.1917, 0.7216], ["Lu", 0.0962, 0.0104, 0.8804], ["O", 0.8408, 0.1627, 0.8526], ["O", 0.4975, 0.9882, 0.6615], ["Lu", 0.2828, 0.3105, 0.6918], ["O", 0.1376, 0.3091, 0.6606], ["O", 0.9995, 0.8043, 0.9075], ["O", 0.5132, 0.3126, 0.8017], ["Hf", 0.0196, 0.1941, 0.9367], ["Lu", 0.5263, 0.8342, 0.691], ["O", 0.1138, 0.2072, 0.7724], ["Lu", 0.474, 0.1467, 0.6861], ["O", 0.3803, 0.2119, 0.7252], ["Lu", 0.9012, 0.0892, 0.6923], ["O", 0.4891, 0.9363, 0.7769], ["O", 0.6752, 0.8212, 0.6611], ["O", 0.7064, 0.7553, 0.8991], ["O", 0.7991, 0.0081, 0.7824], ["O", 0.6865, 0.8359, 0.9621], ["Lu", 0.1702, 0.6584, 0.692], ["O", 0.7168, 0.4764, 0.7175], ["Lu", 0.8186, 0.475, 0.8073], ["Lu", 0.2928, 0.3865, 0.8654], ["O", 0.0047, 0.5096, 0.9619], ["O", 0.9158, 0.0187, 0.9087], ["O", 0.7279, 0.3058, 0.7739]]}, "definitions": "The barrier for holes is the channel's valence edge less the insulator's, and that for electrons is the insulator's conduction edge less the channel's. By our own rule, the glass's valence edge passes over one filled level for every 20 anions, which in oxides usually puts it 0.2 to 0.7 eV under the highest, and with nitrogen can put it further. Its conduction edge passes over up to as many empty levels that are spread over fewer than ten atoms.", "run_times": ["r²SCAN and HSE06 on the channel's crystal (8 atoms): 8 s on 16 vCPUs (Intel Xeon).", "melt, quench and vibrations of the glass with PET-MAD, 6 runs (98 atoms): 1,496 to 2,487 s each on 4 vCPUs (AMD EPYC, Intel Xeon).", "r²SCAN relaxation of the glass in the DFT code, 6 runs (98 atoms): 164 to 827 s each on 16 vCPUs (AMD EPYC, Intel Xeon).", "levels of the glass in the DFT code, once with HSE06 and twice with dielectric-dependent PBE0, 6 runs (98 atoms): 479 to 1,295 s each on 16 vCPUs (AMD EPYC, Intel Xeon).", "melt and quench of the insulator on the channel with PET-MAD, 10 runs (270 atoms): 1,225 to 4,466 s each on 16 vCPUs (AMD EPYC, Intel Xeon).", "r²SCAN relaxation of the stack in the DFT code, 10 runs (366 atoms): 213 to 1,420 s each on 16 vCPUs (AMD EPYC, Intel Xeon)."]}